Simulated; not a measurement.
{"formula": "Ag3SbS4", "space_group": "I-42m", "property": "surface energy and band edges", "of": {"face": "(1 1 2)", "terminations": ["S, with Ag3Sb at 2.38 Å beneath it as cut", "3 S, with Ag3Sb at 0.79 Å beneath it as cut"]}, "method": {"name": "r²SCAN on a slab", "program": "dft"}, "notes": ["The cut parts a slightly buckled plane of atoms, and a face that ends in the whole plane can have very different values.", "The cut breaks 10.3 Ag–S (2.54 to 2.58 Å) bonds per nm², for the two new faces together.", "The slab's two sides differ, so its energy and stress are their means, and any pair of numbers is in the order of the terminations.", "The slab is bare and stoichiometric. A learned potential (PET-OMat) chose its cut and starting positions, from which r²SCAN relaxed it, with its middle held.", "The values leave out spin–orbit coupling.", "The remaining notes are on the crystal's structure and ground state.", "r²SCAN puts Cu's and Ag's filled d levels too high, so such a compound's gap is typically 0.6 to 1.1 eV too narrow, and can close."], "caution": "Some of these results are doubtful; see the notes after them.", "values": {"mean_surface_energy_J_per_m2": null, "ionisation_energy_eV": null, "electron_affinity_eV": null}, "structure": {"cell": {"a": 5.813, "c": 11.484}, "sites": [["Ag", "2a", 0, 0, 0], ["Ag", "4d", 0, 0.5, 0.25], ["Sb", "2b", 0, 0, 0.5], ["S", "8i", 0.2356, 0.2356, 0.3796]], "relaxed_in": "r²SCAN", "starting_structure": "a calculated one from the Open Quantum Materials Database", "slab": {"atoms": 48, "thickness_A": 20.1, "surface_cell": {"a": 7.06, "b": 8.22, "gamma": 90.0}}}, "ground_state": {"method": "r²SCAN", "program": "dft", "energy_above_hull_meV_per_atom": 14, "magnetic_order": "none"}, "notes_on_the_results": {"notes": ["More than 3.5 Å below the face, neighbouring atoms move 0.7 Å against each other as the slab relaxes, so it may no longer be a piece of this crystal. So its figures are unreliable, and none is given as a value."], "on_the_method": {"known_error": "None applies, since it gives no value."}}, "run_times": {"this_property": ["The learned potential PET-OMat, first guess at the structure, which DFT may not use (8 atoms): 8 s on 4 vCPUs (Intel Xeon).", "The learned potential PET-OMat, screening and relaxations of candidate slabs, 3 runs (at most 128 atoms): from 62 s (1 face) to 5.5 min (13 faces) on 16 vCPUs, summing to 7.6 min.", "r²SCAN relaxation in a fixed cell, 5 runs (cell with vacuum): from 33 s (48 atoms, 8 k-points, 6 steps) to 96 s (48 atoms, 12 k-points, 8 steps) on 16 vCPUs, summing to 4.8 min.", "r²SCAN single point, 6 runs: from 11 s (24 atoms, 9 k-points, cell with vacuum) to 83 s (16 atoms, 88 k-points) on 4 vCPUs, summing to 5.1 min.", "r²SCAN single point, 8 runs: from 15 s (32 atoms, 16 k-points, cell with vacuum) to 7.2 min (96 atoms, 28 k-points, cell with vacuum) on 16 vCPUs, summing to 15 min.", "r²SCAN single point with band energies, 2 runs (cell with vacuum): 66 s (32 atoms, 25 k-points, bands at 28 k-points) and 2.5 min (48 atoms, 16 k-points, bands at 16 k-points) on 16 vCPUs (Intel Xeon).", "r²SCAN single point with band energies, 2 runs (8 atoms, bands at 1 k-point): 10 s (5×5×5 k-mesh) and 12 s (75 k-points) on 4 vCPUs (Intel Xeon).", "HSE06 single point with band energies (8 atoms, 75 k-points, bands at 4 k-points): 31 s on 16 vCPUs (Intel Xeon).", "HSE06 single point (24 atoms, 9 k-points, cell with vacuum): 70 s on 16 vCPUs (Intel Xeon).", "Together these used 9.0 vCPU-hours.", "These runs were for 4 cuts of its faces together."]}}